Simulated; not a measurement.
{"formula": "RbKGeS3", "space_group": "C2/m", "property": "refractive index and optical absorption", "method": {"name": "r²SCAN+rVV10 by independent particles, moved to HSE06's gap, without excitons, local fields, phonons or spin–orbit coupling", "program": "dft", "known_error": "In our tests on 54 crystals with direct gaps over 1.2 eV, it missed the refractive index measured below the gap by 3% on average, while Abbe numbers were about a quarter too high, and absorption near the edge was often only half the measured."}, "notes": ["The onsets share the error of HSE06's gap. In our tests on 150 semiconductors to which it gave 1 to 4 eV, HSE06 missed the measured gap by 0.3 eV on average, and was up to about 1 eV too narrow in ionic ones.", "Coordinates of k are in the reciprocal axes of the conventional cell.", "The remaining notes are on the crystal's structure and ground state.", "The gap in r²SCAN+rVV10 is typically 20 to 30% too narrow, by our tests."], "structure": {"cell": {"a": 13.224, "b": 6.764, "c": 9.521, "beta": 126.28}, "sites": [["Rb", "4i", 0.1937, 0, 0.8167], ["K", "4i", 0.4177, 0, 0.636], ["Ge", "4i", 0.124, 0, 0.1902], ["S", "4g", 0, 0.2485, 0], ["S", "4i", 0.1192, 0, 0.4124], ["S", "4i", 0.3047, 0, 0.2363]], "relaxed_in": "r²SCAN+rVV10", "starting_structure": "a calculated one, made by putting other elements into a structure from the Materials Project or the Crystallography Open Database and relaxing it with the learned potential PET-OMat"}, "values": {"refractive_index_at_long_wavelengths": 1.96, "electronic_permittivity": 3.82, "refractive_index_at_589_nm": 2.02, "refractive_index_at_589_nm_by_polarisation": {"along b": 1.94, "at 9° from a": 2.05, "nearly perpendicular to the ab plane": 2.06}, "birefringence_at_long_wavelengths": 0.105, "birefringence_at_589_nm": 0.12, "abbe_number": 21, "onset_of_direct_absorption_at_1_per_μm_eV": 3.66, "onset_above_band_gap_eV": 0.37, "onset_of_direct_absorption_at_10_per_μm_eV": 4.41, "direct_absorption_at_589_nm_per_μm": 0, "efficiency_of_an_ideal_solar_cell_0.5_μm_thick_by_direct_absorption_percent": 0.6}, "ground_state": {"method": "r²SCAN+rVV10", "program": "dft", "energy_above_hull_meV_per_atom": 0, "magnetic_order": "none"}, "notes_on_the_results": {"notes": ["Every transition is moved up by 0.77 eV, which makes the least direct gap 3.38 eV, as in HSE06. The band gap in HSE06 is 3.30 eV, and without phonons nothing is absorbed between the two.", "The transition across r²SCAN+rVV10's least direct gap, at the zone-boundary point k = (1, 0, −0.5), is forbidden or nearly so: its Kane energy 2|p|²/m is under 0.01 eV. The first transition at that point whose mean Kane energy is 1 eV or more lies 1.54 eV higher.", "Some polarisation reaches 1 per μm at 3.60 eV, and at 3.95 eV all of them do, a spread of 0.35 eV. The first polarisation lies along b and the last at 4° from a, 90° apart. In between, the strongest absorption falls back to 2.0 per μm, at 3.80 eV.", "Up to 10 eV, the mean ε₂, smoothed by 0.1 eV, has peaks of 3.4 at 5.4 eV, 7.4 at 7.5 eV and 6.1 at 8.6 eV."]}, "run_times": {"this_property": ["HSE06 single point with band energies (12 atoms, 36 k-points, bands at 3 k-points): 17 s on 16 vCPUs (Intel Xeon).", "r²SCAN+rVV10 single point with independent-particle optics (12 atoms, 48 k-points, 111 bands, k·p interpolation between the k-points): 67 s on 4 vCPUs (Intel Xeon).", "r²SCAN+rVV10 single point with independent-particle optics (12 atoms, 48 k-points, 1 k-point for the optics, 27 empty bands): 63 s on 4 vCPUs (Intel Xeon).", "Together these used 13 vCPU-minutes."]}}